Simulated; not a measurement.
{"material": "HfO2 with Sc on 6.25% of the cation sites and compensating vacancies on 1.56% of the O sites, stress-free", "series": ["Fluorite oxides with 2 Sc on cation sites and 1 anion vacancy, in a cell of 32 formula units, stress-free: the host changes", "HfO2 with 2 X on cation sites and 1 anion vacancy, in a cell of 32 formula units, stress-free: the element X changes", "HfO2 with 2n Sc on cation sites and n anion vacancies, in a cell of 32 formula units, stress-free: the number n changes"], "method": "Plane-wave PAW DFT in our DFT code, with static nuclei, in a neutral periodic cell of 32 formula units, Hf30Sc2O63. Structures were searched with the learned potential PET-MAD, which also proposed the steps, and relaxed on r²SCAN+rVV10's forces at the k-point (¼, ¼, ¼). Values in r²SCAN, PBEsol and LDA are each relaxed again in that functional, on its own lattice, and HSE06's are single points on the r²SCAN+rVV10 structures. Energies, gaps and charges are taken on four k-points that include Γ, after a search for lower electronic states, which also tries spin in the main method, and in the others if the gap is narrow. A gap is between the last filled and the first empty level there, a defect's included. The smooth cutoff is centred at 570 eV, or 510 eV in HSE06. The cell's edges are free and its angles held. The polar phase's long axis is a, its polar and spacer layers alternate along b, and its polar axis is c. Space groups are those of the pure oxides. The starting state was tested for a plateau by relaxing its atoms further, towards 0.001 eV/Å, and then its cell if they moved, and any fall of over 0.5 meV per formula unit was kept. The reversed states and any minimum on a route weren't tested so. The cations are in one fixed quasi-random arrangement. Coordinations are Hoppe's effective ones, with their weighted bond lengths. The dopants' and vacancies' sites aren't searched again in the reversed state, so it can differ in energy. Uniform reversal is a climbing elastic band on which the rows of anions along c are held in step, as is the ions' net shift along a and b. The atoms are otherwise free. A barrier is its top over the starting state. That top wasn't tested for a second unstable direction, so a lower way may lie beside it. The polarisation is half the charge that a reversal moves along c, by Berry phases. Those phases, and the images' and the reversed state's energies, are at (¼, ¼, ¼). The steepest slope is the field along c at which the band's own path would run downhill throughout. Nothing is relaxed in a field, so it only estimates the intrinsic coercive field. Real films switch by nuclei and moving walls, at lower fields. The free path holds no atoms, and its barrier depends on the cell's size. It was searched with PET-MAD, on which its way between the saddles rests. The other methods have only the saddle that is highest in the main one.", "known_errors": ["The checks against measurements give mean differences, for r²SCAN+rVV10 unless another method is named. Our marks were set beforehand. A value's is in brackets, and changes between compositions or stresses have to be within 50% of their size, with 80% going the right way.", "The polarisation by the tetragonal route, against spontaneous ones inferred from Y-doped HfO2 films: 12% off on 3 values (mark 20%). This met our marks.", "That polarisation, against √3 times the remanent one of (111) HfO2 films with Ce, Y or Zr: 2.1 times as large on 5 values (mark 20%); the changes are 46% off; 2 of 2 go the right way. This missed our marks. A remanent value counts only the part of a film that is polar and switches.", "The steepest slope of a uniform reversal's energy against its polarisation, on the route where it's least, against the coercive fields along c of (111) HfO2 films with Ce, Y or Zr: 7.7 times as large on 5 values (mark 50%). This missed our marks. Films switch by nuclei and moving walls.", "Barriers have no measured values. Other dopants weren't checked, nor the effects of vacancies or strain.", "VASP's r²SCAN+rVV10 differs by 4% on 22 barriers (of 74 meV per formula unit on average).", "In undoped crystals, on 24 barriers (of 106 meV per formula unit on average), the differences from the RPA are 5% for r²SCAN+rVV10, 7% for r²SCAN, 5% for PBEsol, 9% for LDA and 12% for HSE06.", "The free path is searched twice, the second time harder, and the lower sound one is kept. ", "Our DFT code warns that the Berry phases' mesh is coarse, but 2×2×4 k-points changed 15 polarisations by 0.3% at most.", "Another quasi-random arrangement of the dopants changed 48 uniform barriers by 11% on average, and 37 meV per formula unit at most."], "starting_state": {"r²SCAN+rVV10": {"a_b_c_A": [5.224, 5.019, 5.055], "volume_per_cation_site_A3": 33.14, "by_element": {"Sc": {"coordination": 6.2, "bond_A": 2.135, "bader_charge_e": 2.12}, "Hf": {"coordination": 6.7, "bond_A": 2.128, "bader_charge_e": 2.73}, "O": {"coordination": 3.4, "bond_A": 2.127, "bader_charge_e": -1.37}}, "mean_anion_shifts_from_fluorite_A": {"tetragonal_along_a": 0.339, "polar_along_c": 0.272, "antipolar_along_c": 0.273}}, "gap_eV": {"r²SCAN+rVV10": 3.9, "HSE06": 5.06}}, "uniform_reversal": {"by the tetragonal structure": {"motion": "The threefold oxygens go back through their fluorite sites, and the same layers end polar.", "barrier_meV_per_formula_unit": {"r²SCAN+rVV10": 66.5, "r²SCAN": 67.4, "PBEsol": 62.4, "LDA": 59.3, "HSE06": 62.7}, "polarisation_uC_per_cm2": {"r²SCAN+rVV10": 50.3, "r²SCAN": 48.7, "PBEsol": 50.7, "LDA": 53.0}, "steepest_slope_as_a_field_there_and_back_MV_per_cm": {"r²SCAN+rVV10": [16.3, 15.6], "r²SCAN": [16.1, 15.2], "PBEsol": [15.7, 14.8], "LDA": [15.2, 14.5]}, "reversed_state's_energy_meV_per_formula_unit": {"r²SCAN+rVV10": 5.7, "r²SCAN": 5.9, "PBEsol": 5.3, "LDA": 5.2}, "r²SCAN+rVV10": {"band": "It began as a straight one by the undistorted tetragonal structure, since a band by way of the relaxed tetragonal minimum was higher.", "anions'_mean_travel_against_the_cations_A": 0.543, "effective_charge_of_an_anion_over_that_travel_e": -1.95, "images": {"charge_switched_uC_per_cm2": [0.0, 6.2, 12.3, 19.1, 26.0, 32.1, 47.1, 60.9, 69.0, 80.2, 87.9, 94.3, 100.6], "energy_meV_per_formula_unit": [0.0, 8.2, 27.2, 48.5, 61.4, 64.4, 59.4, 63.4, 66.5, 55.0, 32.7, 13.7, 5.7], "largest_force_left_eV_per_A": 0.04}}, "top": {"r²SCAN+rVV10": {"a_b_c_A": [5.178, 5.05, 5.055], "volume_per_cation_site_A3": 33.05, "by_element": {"Sc": {"coordination": 6.1, "bond_A": 2.131, "bader_charge_e": 2.12}, "Hf": {"coordination": 6.4, "bond_A": 2.128, "bader_charge_e": 2.73}, "O": {"coordination": 3.3, "bond_A": 2.129, "bader_charge_e": -1.37}}, "mean_anion_shifts_from_fluorite_A": {"tetragonal_along_a": 0.27, "polar_along_c": -0.093, "antipolar_along_c": -0.067}}, "gap_eV": {"r²SCAN+rVV10": 4.52, "HSE06": 5.69}}}, "with the layers changing roles": {"motion": "The spacer layers turn polar as the polar ones turn into spacers. Halfway is the Pbcn structure, or the tetragonal one where the antipolar shift vanishes.", "barrier_meV_per_formula_unit": {"r²SCAN+rVV10": 100.4, "r²SCAN": 73.6, "PBEsol": 96.2, "HSE06": 59.8}, "HSE06_along_the_band": {"about": "The r²SCAN+rVV10 top is image 8, where the start is 0. HSE06 was run on each inner image whose r²SCAN+rVV10 energy over the start is positive and exceeds 80% of HSE06's at that top, and its highest counts as its top. Its own path wasn't relaxed.", "energy_by_image_meV_per_formula_unit": {"2": 35.8, "3": 52.6, "4": 48.7, "5": 31.3, "6": 18.2, "7": 35.1, "8": 57.3, "9": 59.8, "10": 42.8}}, "another_way": "In r²SCAN+rVV10 this band keeps an antipolar shift halfway, as the Pbcn structure does. A second band to the same state, begun by the tetragonal structure, has a barrier of 69.9 meV per formula unit. So this route's other values aren't for the lowest way to that state.", "polarisation_uC_per_cm2": {"r²SCAN+rVV10": 50.7, "r²SCAN": 48.8, "PBEsol": 50.6, "LDA": 52.9}, "steepest_slope_as_a_field_there_and_back_MV_per_cm": {"r²SCAN+rVV10": [18.0, 16.5], "r²SCAN": [19.4, 13.1], "PBEsol": [17.0, 15.5]}, "reversed_state's_energy_meV_per_formula_unit": {"r²SCAN+rVV10": 12.2, "r²SCAN": 12.2, "PBEsol": 13.3, "LDA": 14.4}, "no_field": "In LDA the band takes another way, or is too irregular for one.", "antipolar_shift_near_halfway_A": {"r²SCAN+rVV10": 0.39, "r²SCAN": 0.4, "PBEsol": 0.39, "LDA": 0.01}, "r²SCAN+rVV10": {"anions'_mean_travel_against_the_cations_A": 0.547, "effective_charge_of_an_anion_over_that_travel_e": -1.95, "images": {"charge_switched_uC_per_cm2": [0.0, 10.1, 20.9, 31.0, 39.7, 46.5, 51.2, 54.0, 61.3, 69.7, 80.0, 91.3, 101.3], "energy_meV_per_formula_unit": [0.0, 17.1, 56.1, 85.9, 95.1, 89.8, 85.5, 92.0, 100.5, 91.5, 61.9, 26.0, 12.2], "largest_force_left_eV_per_A": 0.04}}, "top": {"r²SCAN+rVV10": {"a_b_c_A": [5.494, 5.001, 5.126], "volume_per_cation_site_A3": 35.2, "by_element": {"Sc": {"coordination": 5.4, "bond_A": 2.087, "bader_charge_e": 2.12}, "Hf": {"coordination": 5.7, "bond_A": 2.082, "bader_charge_e": 2.73}, "O": {"coordination": 2.9, "bond_A": 2.084, "bader_charge_e": -1.37}}, "mean_anion_shifts_from_fluorite_A": {"tetragonal_along_a": 0.47, "polar_along_c": -0.068, "antipolar_along_c": 0.31}}, "gap_eV": {"r²SCAN+rVV10": 4.22, "HSE06": 5.39}}}, "across the cation planes": {"motion": "The threefold oxygens go on through a plane of cations, by the Pbcm structure. That moves charge the opposite way to the other two routes.", "barrier_meV_per_formula_unit": {"r²SCAN+rVV10": 166.3, "r²SCAN": 177.5, "PBEsol": 166.0, "LDA": 162.6, "HSE06": 193.8}, "polarisation_uC_per_cm2": {"r²SCAN+rVV10": 67.5, "r²SCAN": 68.5, "PBEsol": 67.2, "LDA": 67.0}, "steepest_slope_as_a_field_there_and_back_MV_per_cm": {"r²SCAN+rVV10": [18.4, 18.1], "r²SCAN": [19.0, 19.0], "PBEsol": [18.6, 18.3], "LDA": [19.6, 19.4]}, "reversed_state's_energy_meV_per_formula_unit": {"r²SCAN+rVV10": 1.8, "r²SCAN": 1.8, "PBEsol": 1.8, "LDA": 1.8}, "r²SCAN+rVV10": {"anions'_mean_travel_against_the_cations_A": 0.699, "effective_charge_of_an_anion_over_that_travel_e": -2.03, "images": {"charge_switched_uC_per_cm2": [0.0, 7.8, 18.4, 32.2, 49.2, 68.3, 86.4, 103.0, 116.8, 127.3, 135.0], "energy_meV_per_formula_unit": [0.0, 10.2, 45.3, 96.1, 144.7, 166.3, 145.7, 96.2, 44.8, 11.9, 1.8], "largest_force_left_eV_per_A": 0.05}}, "top": {"r²SCAN+rVV10": {"a_b_c_A": [5.252, 4.981, 4.961], "volume_per_cation_site_A3": 32.45, "by_element": {"Sc": {"coordination": 5.4, "bond_A": 2.084, "bader_charge_e": 2.1}, "Hf": {"coordination": 6.1, "bond_A": 2.112, "bader_charge_e": 2.72}, "O": {"coordination": 3.1, "bond_A": 2.098, "bader_charge_e": -1.36}}, "mean_anion_shifts_from_fluorite_A": {"tetragonal_along_a": 0.351, "polar_along_c": 0.614, "antipolar_along_c": 0.614}}, "gap_eV": {"r²SCAN+rVV10": 3.8, "HSE06": 4.87}}}}, "easiest_uniform_route": {"r²SCAN+rVV10": "by the tetragonal structure", "PBEsol": "by the tetragonal structure", "HSE06": "with the layers changing roles", "note": "r²SCAN+rVV10 counts the second band with the layers changing roles. The other methods have only the first bands."}, "lowest_free_path_found": {"search": "PET-MAD relaxed 14 paths, towards 3 reversed states. The one that was kept, by its r²SCAN+rVV10 top, began as the route across the cation planes, taken by single rows of oxygen. It has 7 high summits in PET-MAD, of which r²SCAN+rVV10 refined 1. No path began from the second, lower band with the layers changing roles, which might have led to a lower one.", "barrier_meV_per_formula_unit": {"r²SCAN+rVV10": 53.4, "r²SCAN": 57.9, "PBEsol": 52.1, "LDA": 50.9, "HSE06": 63.3}, "PET-MAD": {"deepest_well_on_the_way_under_both_polar_states_meV_per_formula_unit": 10}, "r²SCAN+rVV10": {"barrier_eV_per_cell": 1.71, "barrier_over_the_lowest_uniform_one": 0.8, "rows_of_oxygen_at_the_top": {"under a fifth of the way": 6, "on their way": 2, "over four fifths of the way": 0}}, "top": {"r²SCAN+rVV10": {"a_b_c_A": [5.217, 4.991, 5.047], "volume_per_cation_site_A3": 32.86, "by_element": {"Sc": {"coordination": 5.8, "bond_A": 2.115, "bader_charge_e": 2.11}, "Hf": {"coordination": 6.6, "bond_A": 2.127, "bader_charge_e": 2.72}, "O": {"coordination": 3.4, "bond_A": 2.123, "bader_charge_e": -1.36}}, "mean_anion_shifts_from_fluorite_A": {"tetragonal_along_a": 0.347, "polar_along_c": 0.408, "antipolar_along_c": 0.413}}, "gap_eV": {"r²SCAN+rVV10": 3.9, "HSE06": 5.08}}}, "changes": {"from": "HfO2, stress-free", "the barrier to uniform reversal by the tetragonal structure, in meV per formula unit": {"r²SCAN+rVV10": -19.1, "r²SCAN": -17.2, "PBEsol": -17.4, "LDA": -19.6, "HSE06": -17.5, "methods_agree_on_the_sign": "yes"}, "the barrier to uniform reversal with the layers changing roles, in meV per formula unit": {"r²SCAN+rVV10": 7.6, "r²SCAN": 8.1, "PBEsol": 5.9, "HSE06": 7.8, "methods_agree_on_the_sign": "yes among these, but there is no value in LDA"}, "the barrier to uniform reversal across the cation planes, in meV per formula unit": {"r²SCAN+rVV10": -1.4, "r²SCAN": -4.5, "PBEsol": -4.5, "LDA": -3.6, "HSE06": -6.3, "methods_agree_on_the_sign": "too close to tell"}, "the barrier on the lowest free path found, in meV per formula unit": {"r²SCAN+rVV10": -7.5, "r²SCAN": -7.5, "PBEsol": -7.9, "LDA": -8.8, "HSE06": -8.0, "methods_agree_on_the_sign": "yes"}, "the polarisation that reverses by the tetragonal structure, in μC/cm²": {"r²SCAN+rVV10": -3.6, "r²SCAN": -3.5, "PBEsol": -3.7, "LDA": -3.9, "methods_agree_on_the_sign": "yes"}, "the polarisation that reverses across the cation planes, in μC/cm²": {"r²SCAN+rVV10": -0.7, "r²SCAN": -0.8, "PBEsol": -0.5, "LDA": -0.4, "methods_agree_on_the_sign": "yes"}}, "r²SCAN+rVV10_structure_at_the_top_by_the_tetragonal_structure": {"cell_A": [[10.355, 0.0, 0.0], [0.0, 10.101, 0.0], [0.0, 0.0, 10.11]], "fractional_positions": {"Sc": "0.9902 0.0036 0.0300; 0.2462 0.5159 0.2869", "Hf": "0.9971 0.0036 0.5239; 0.0077 0.2499 0.2705; 0.0017 0.2499 0.7770; 0.9981 0.5036 0.0295; 0.9972 0.4998 0.5204; 0.0065 0.7531 0.2684; 0.0064 0.7489 0.7791; 0.2552 0.0042 0.2741; 0.2526 0.9945 0.7690; 0.2338 0.2307 0.0093; 0.2395 0.2494 0.5234; 0.2541 0.5028 0.7763; 0.2457 0.7469 0.0265; 0.2421 0.7460 0.5249; 0.4955 0.0031 0.0209; 0.4953 0.0024 0.5258; 0.5093 0.2424 0.2799; 0.4989 0.2512 0.7746; 0.5093 0.5109 0.0132; 0.4934 0.4992 0.5178; 0.5051 0.7448 0.2735; 0.5033 0.7507 0.7676; 0.7591 0.0036 0.2773; 0.7600 0.0048 0.7741; 0.7400 0.2483 0.0258; 0.7455 0.2468 0.5275; 0.7560 0.5038 0.2764; 0.7614 0.5086 0.7745; 0.7463 0.7561 0.0234; 0.7478 0.7474 0.5243", "O": "0.1419 0.1180 0.1478; 0.1044 0.1241 0.3949; 0.1471 0.1161 0.6435; 0.1038 0.1170 0.8961; 0.1133 0.3679 0.1332; 0.1508 0.3742 0.3926; 0.0893 0.3628 0.6339; 0.1546 0.3606 0.8778; 0.1446 0.6225 0.1487; 0.1027 0.6281 0.4004; 0.1487 0.6163 0.6485; 0.1062 0.6138 0.8981; 0.0972 0.8657 0.1314; 0.1601 0.8718 0.3869; 0.0941 0.8658 0.6353; 0.1624 0.8544 0.8779; 0.3901 0.1515 0.1404; 0.3555 0.1347 0.3977; 0.3967 0.1283 0.6486; 0.3512 0.1206 0.8928; 0.4036 0.3901 0.3649; 0.3429 0.3809 0.6372; 0.3969 0.3738 0.9093; 0.3960 0.6126 0.1465; 0.3563 0.6400 0.3991; 0.3982 0.6257 0.6468; 0.3586 0.6278 0.8958; 0.3443 0.8884 0.1317; 0.4134 0.8922 0.3768; 0.3476 0.8794 0.6326; 0.4084 0.8822 0.8825; 0.6428 0.1156 0.1472; 0.6082 0.1129 0.3981; 0.6460 0.1188 0.6482; 0.5993 0.1312 0.8992; 0.5783 0.3642 0.1330; 0.6566 0.3616 0.3831; 0.5878 0.3617 0.6308; 0.6523 0.3802 0.8873; 0.6503 0.6185 0.1435; 0.6038 0.6138 0.3942; 0.6481 0.6171 0.6446; 0.6097 0.6324 0.8936; 0.5888 0.8606 0.1291; 0.6617 0.8572 0.3774; 0.5956 0.8642 0.6308; 0.6552 0.8796 0.8881; 0.8903 0.1382 0.1482; 0.8558 0.1330 0.3989; 0.8978 0.1330 0.6458; 0.8487 0.1416 0.8933; 0.8432 0.3879 0.1314; 0.9057 0.3865 0.3799; 0.8409 0.3869 0.6334; 0.9087 0.3921 0.8831; 0.8976 0.6325 0.1468; 0.8536 0.6315 0.3960; 0.9001 0.6331 0.6456; 0.8572 0.6376 0.8969; 0.8442 0.8853 0.1369; 0.9108 0.8885 0.3816; 0.8433 0.8891 0.6290; 0.9072 0.8894 0.8804"}}, "notes_on_the_results": {"doubts": ["In LDA the band with the layers changing roles settled on another way than in r²SCAN+rVV10, so its top (63.1 meV per formula unit) isn't counted as this route's barrier."]}, "run_times": ["tighter r²SCAN+rVV10 relaxations of the phases in our DFT code, 15 runs (95 atoms): 54 to 181 s each on 8 vCPUs (AMD EPYC, Intel Xeon).", "one route's r²SCAN+rVV10 relaxations and elastic bands in our DFT code, with starts and steps from PET-MAD, 4 runs (95 atoms): 853 to 1,703 s each on 4 vCPUs (AMD EPYC).", "a search for paths with PET-MAD, and its r²SCAN+rVV10 saddles in our DFT code (95 atoms): 957 s on 8 vCPUs (AMD EPYC).", "a search for paths with PET-MAD, and its r²SCAN+rVV10 saddles in our DFT code (95 atoms): 1,469 s on 16 vCPUs (AMD EPYC).", "r²SCAN+rVV10 single points in our DFT code, with a search for lower electronic states and Bader charges (95 atoms): 1,094 s on 16 vCPUs (AMD EPYC).", "the phases, bands and saddle relaxed again in r²SCAN, in our DFT code, with steps from PET-MAD (95 atoms): 1,981 s on 8 vCPUs (AMD EPYC).", "tighter r²SCAN relaxations of the phases in our DFT code (95 atoms): 271 s on 8 vCPUs (AMD EPYC).", "r²SCAN single points in our DFT code, with a search for lower electronic states (95 atoms): 481 s on 16 vCPUs (AMD EPYC).", "the phases, bands and saddle relaxed again in PBEsol, in our DFT code, with steps from PET-MAD (95 atoms): 1,526 s on 8 vCPUs (AMD EPYC).", "tighter PBEsol relaxations of the phases in our DFT code (95 atoms): 413 s on 8 vCPUs (Intel Xeon).", "PBEsol single points in our DFT code, with a search for lower electronic states (95 atoms): 126 s on 16 vCPUs (AMD EPYC).", "the phases, bands and saddle relaxed again in LDA, in our DFT code, with steps from PET-MAD (95 atoms): 2,584 s on 8 vCPUs (AMD EPYC).", "tighter LDA relaxations of the phases in our DFT code (95 atoms): 233 s on 8 vCPUs (AMD EPYC).", "LDA single points in our DFT code, with a search for lower electronic states (95 atoms): 109 s on 16 vCPUs (AMD EPYC).", "HSE06 single points in our DFT code, with a search for lower electronic states (95 atoms): 81 s on one H200.", "r²SCAN+rVV10 single points in our DFT code, with a search for lower electronic states and Berry phases (95 atoms): 1,599 s on 8 vCPUs (AMD EPYC).", "r²SCAN single points in our DFT code, with a search for lower electronic states and Berry phases (95 atoms): 1,388 s on 16 vCPUs (AMD EPYC).", "PBEsol single points in our DFT code, with a search for lower electronic states and Berry phases (95 atoms): 375 s on 16 vCPUs (AMD EPYC).", "LDA single points in our DFT code, with a search for lower electronic states and Berry phases (95 atoms): 396 s on 16 vCPUs (AMD EPYC).", "r²SCAN+rVV10 single points in our DFT code, with a search for lower electronic states, 2 runs (95 atoms): 225 to 298 s each on 8 vCPUs (AMD EPYC).", "one route's r²SCAN+rVV10 relaxations and elastic bands in our DFT code, with starts and steps from PET-MAD (95 atoms): 550 s on 8 vCPUs (AMD EPYC).", "r²SCAN+rVV10 single points in our DFT code, with a search for lower electronic states (95 atoms): 80 s on 16 vCPUs (AMD EPYC).", "HSE06 single points in our DFT code, with a search for lower electronic states (95 atoms): 90 s on one H100."]}